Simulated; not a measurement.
{"material": "amorphous SiO₂/largely crystalline HfO₂ with an oxide layer of 50% U and 50% Zr", "family": "dipole layers between amorphous silica and largely crystalline hafnia", "design": {"dopant": "U", "codopant": "Zr", "share": 50}, "added_cations_1e14_per_cm2": {"U": 3.63, "Zr": 3.63}, "method": "Learned potentials made this structure. NEP89 quenched the two films, and PET-MAD relaxed them, and then, with every mass set to 25 u, melted the middle of the stack at 5000 K, held it at 3200 K for 4.5 ps, cooled it to 1400 K in 9 ps and then to 100 K, and relaxed it. r²SCAN at 500 eV (PAW, Γ point, dipole correction) then relaxed it for up to 12 steps, towards 0.12 eV/Å. Atoms tagged 0 stayed where the potentials put them, and those tagged 2 moved as one body. The undoped stacks' and crystalline oxides' values were calculated beforehand in the DFT code, with the same PAW files. A threshold shift is the vacuum step of a blank, which is the same stack with a layer of HfO₂, less this stack's.", "check_against_measurements": "This method missed its check: for six elements, differences between mean shifts were 0.32 V off, where 0.25 was allowed and predicting no change gives 0.44. That supports a large change's direction, and not its size. The other quantities are unchecked. No measured shift was compared for U. No measured shift was compared for Zr.", "limits": "There is no silicon channel, gate metal or fixed charge, and the layer was put at the interface by hand. The potentials have no explicit long-range electrostatics. PET-MAD's energies favour large dipoles more than r²SCAN's do, so it probably exaggerates differences between layers. The slab's free faces can set its gap. The melt's height is fixed by an assumed volume for each oxide, which the added thickness mostly repeats.", "note": "This is one small glass. Its step scatters from glass to glass by 0.6 to 1.2 V, depending on the layer, so only the mean of many is a prediction. A state's shares are as the DFT code divides it among the atoms, and another division would give other shares.", "zero_of_the_shifts": "The blank only adds HfO₂ to HfO₂, which should shift nothing, yet its vacuum step lies 0.26 ± 0.05 V from that of the stack with no layer, for an unknown cause. So the zero of these shifts is unsure by about that much, and those from the blank were mostly more negative than the measured ones. This layer's mean shift is negative from the blank and positive from the stack with no layer, so the calculation doesn't show which way it moves a threshold.", "threshold_shift_of_all_cells_V": {"mean": -0.184, "standard_error": 0.067, "cells": 123, "mean_from_the_stack_with_no_layer": 0.084}, "r2SCAN": {"vacuum_step_hafnia_less_silica_eV": -2.495, "slab_gap_eV": 1.834, "highest_filled_state_shares": {"O": 0.93, "Si": 0.02, "Hf": 0.0, "U": 0.04, "Zr": 0.01}, "lowest_empty_state_shares": {"O": 0.11, "Si": 0.0, "Hf": 0.01, "U": 0.89, "Zr": 0.0}, "threshold_shift_V": 0.902, "largest_force_left_eV_per_angstrom": 0.564, "dopants": {"U": {"effective_coordination_number": 4.24, "oxygen_bond_angstrom": 2.012, "share_of_its_oxygens_on_Si": 0.05, "share_of_its_oxygens_on_Hf": 0.63}, "Zr": {"effective_coordination_number": 4.68, "oxygen_bond_angstrom": 2.037, "share_of_its_oxygens_on_Si": 0.16, "share_of_its_oxygens_on_Hf": 0.58}}, "Si_O_Si_bridges": 46, "oxygens_on_one_Si": 4, "O_O_bonds": 0}, "structure_from_the_learned_potentials": {"cell_angstrom": [10.5, 10.5, 30.0], "elements": "O O O Si O O Si O O Si Si Si O O Si Si O Si O Si O Si Si Si O O Si O Si O O O Si Si O O Si O O Si O O Si O O O O O O O O O O Si O Si Si O O Si O O O O O O O O Si O O O O O O O Hf Hf Hf Hf Hf Hf O Hf O Hf O O O O Hf O Hf O O O Hf O O Hf O O O O O O Hf Hf O O O O Hf Hf O O O O O O O O O O Hf O O O O O Hf Hf Hf Hf O Hf O Hf O O O O O Hf O O O O U O O O Zr O O O O Zr Zr O O Zr U O O O U U O O O O", "tags": "1001000010000011101111011111001000101000010000101111001100011000011101012112222121111112122211222211221111112121212121112122212122112222121212211111111111111111111111111111", "positions_angstrom": [[0.66, 10.436, 13.503], [1.394, 6.51, 7.544], [8.62, 4.161, 5.286], [0.584, 6.691, 11.209], [8.257, 10.079, 8.826], [5.277, 7.773, 5.758], [3.845, 8.242, 6.326], [9.301, 0.424, 6.725], [5.187, 8.495, 10.107], [4.896, 7.31, 9.037], [1.675, 0.043, 8.912], [8.517, 4.153, 8.414], [9.757, 8.275, 7.458], [2.667, 0.768, 7.875], [8.407, 10.189, 10.446], [6.975, 2.484, 11.243], [5.725, 2.585, 12.29], [6.628, 7.547, 6.612], [4.309, 6.063, 9.862], [3.432, 0.9, 11.156], [4.119, 1.881, 10.05], [7.689, 8.048, 12.293], [4.367, 3.67, 6.329], [4.91, 8.73, 11.689], [9.893, 10.221, 11.132], [10.055, 5.524, 11.721], [8.511, 5.163, 11.344], [0.612, 8.045, 12.111], [2.022, 5.938, 6.161], [6.277, 7.185, 8.179], [7.854, 8.718, 10.824], [3.202, 4.806, 6.195], [3.911, 0.792, 6.864], [8.727, 9.536, 7.376], [6.455, 2.788, 9.709], [3.847, 7.892, 7.93], [10.335, 9.441, 12.529], [3.892, 2.138, 5.906], [4.679, 3.568, 7.918], [0.535, 7.675, 8.264], [0.061, 2.708, 6.455], [9.762, 1.081, 17.36], [7.195, 4.681, 5.957], [7.486, 8.92, 6.544], [1.434, 8.998, 8.508], [0.747, 5.16, 5.444], [3.838, 3.224, 14.206], [3.81, 9.864, 6.084], [0.11, 7.095, 9.708], [4.381, 10.247, 11.827], [7.606, 0.975, 11.103], [2.763, 1.704, 12.361], [7.202, 4.192, 7.495], [10.064, 4.243, 6.106], [7.696, 6.421, 12.025], [3.624, 6.073, 11.363], [5.148, 2.332, 8.847], [7.341, 6.294, 5.896], [0.371, 0.977, 8.711], [4.954, 3.767, 13.152], [2.257, 0.073, 10.393], [2.702, 7.331, 5.572], [9.688, 4.899, 7.557], [8.979, 2.593, 8.531], [5.714, 4.137, 5.479], [2.026, 5.968, 11.202], [4.238, 4.809, 12.128], [8.34, 5.06, 9.73], [9.943, 1.676, 7.579], [3.913, 7.503, 12.093], [5.21, 1.019, 7.86], [6.973, 0.032, 17.213], [9.995, 0.69, 24.714], [10.194, 6.847, 20.564], [9.982, 1.639, 20.728], [1.246, 3.083, 22.698], [2.998, 4.501, 23.179], [1.246, 1.838, 24.285], [8.252, 7.083, 24.289], [9.867, 5.143, 19.176], [6.498, 4.502, 23.178], [8.175, 2.652, 20.725], [4.866, 6.468, 18.983], [8.311, 7.903, 20.567], [2.716, 6.936, 17.723], [4.647, 7.411, 17.076], [1.148, 9.259, 18.902], [8.257, 8.332, 22.706], [9.251, 8.788, 16.292], [1.247, 5.611, 22.898], [9.998, 9.747, 23.192], [1.249, 8.332, 22.705], [1.261, 2.818, 20.6], [2.06, 9.116, 15.998], [10.002, 8.379, 24.668], [2.997, 8.381, 24.662], [8.247, 1.836, 24.284], [2.995, 3.133, 24.654], [7.322, 7.445, 14.713], [6.572, 5.31, 19.147], [9.996, 3.132, 24.659], [4.746, 0.362, 22.895], [10.067, 9.442, 21.054], [8.296, 9.318, 19.175], [6.387, 9.405, 21.002], [2.858, 6.893, 20.48], [4.775, 7.929, 20.574], [3.071, 5.304, 19.086], [4.749, 5.615, 22.89], [1.274, 4.359, 19.259], [6.495, 3.132, 24.65], [3.099, 4.197, 20.992], [2.995, 9.749, 23.188], [6.431, 0.052, 19.304], [3.002, 5.938, 24.707], [6.451, 4.175, 20.94], [8.249, 0.359, 22.899], [9.95, 4.148, 21.049], [3.017, 1.648, 20.883], [4.719, 9.138, 18.912], [2.997, 0.692, 24.71], [5.696, 2.229, 16.224], [1.245, 0.36, 22.901], [4.744, 3.089, 22.695], [6.497, 9.75, 23.187], [6.41, 1.574, 20.846], [6.499, 5.939, 24.706], [4.694, 1.245, 18.989], [8.253, 3.083, 22.697], [8.25, 5.612, 22.895], [9.976, 0.223, 19.241], [4.735, 2.759, 20.573], [4.746, 1.838, 24.279], [4.75, 7.085, 24.285], [9.998, 5.937, 24.711], [9.999, 4.498, 23.183], [9.921, 4.026, 17.303], [1.249, 7.084, 24.29], [4.676, 3.951, 18.888], [6.5, 8.381, 24.659], [2.992, 9.453, 21.01], [4.748, 8.337, 22.703], [6.495, 0.692, 24.708], [1.213, 8.113, 20.635], [6.5, 6.888, 20.774], [1.331, 1.334, 19.102], [8.078, 1.348, 19.1], [6.063, 4.531, 14.04], [7.328, 8.946, 15.986], [8.779, 5.172, 14.976], [2.858, 1.625, 15.942], [8.248, 3.83, 19.141], [6.88, 5.586, 15.49], [4.761, 5.711, 16.121], [0.034, 6.682, 17.876], [5.322, 8.896, 15.866], [8.252, 6.377, 19.156], [0.036, 4.636, 15.456], [1.898, 1.581, 14.133], [8.886, 8.825, 13.155], [6.679, 7.137, 17.198], [2.983, 0.209, 19.402], [4.176, 3.217, 16.4], [6.922, 4.369, 17.197], [8.45, 2.418, 15.332], [2.726, 4.219, 17.073], [8.297, 2.451, 17.131], [0.945, 7.917, 16.765], [6.193, 8.574, 12.682], [8.017, 3.654, 11.762], [0.963, 6.399, 15.362], [0.777, 3.125, 14.394]]}, "structure_after_r2SCAN": {"cell_angstrom": [10.5, 10.5, 30.0], "elements": "O O O Si O O Si O O Si Si Si O O Si Si O Si O Si O Si Si Si O O Si O Si O O O Si Si O O Si O O Si O O Si O O O O O O O O O O Si O Si Si O O Si O O O O O O O O Si O O O O O O O Hf Hf Hf Hf Hf Hf O Hf O Hf O O O O Hf O Hf O O O Hf O O Hf O O O O O O Hf Hf O O O O Hf Hf O O O O O O O O O O Hf O O O O O Hf Hf Hf Hf O Hf O Hf O O O O O Hf O O O O U O O O Zr O O O O Zr Zr O O Zr U O O O U U O O O O", "tags": "1001000010000011101111011111001000101000010000101111001100011000011101012112222121111112122211222211221111112121212121112122212122112222121212211111111111111111111111111111", "positions_angstrom": [[0.575, 10.145, 13.535], [1.394, 6.51, 7.544], [8.62, 4.161, 5.286], [0.551, 6.561, 11.152], [8.257, 10.079, 8.826], [5.277, 7.773, 5.758], [3.845, 8.242, 6.326], [9.301, 0.424, 6.725], [5.149, 8.466, 10.146], [4.896, 7.31, 9.037], [1.675, 0.043, 8.912], [8.517, 4.153, 8.414], [9.757, 8.275, 7.458], [2.667, 0.768, 7.875], [8.376, 10.103, 10.435], [6.972, 2.386, 11.207], [5.689, 2.437, 12.212], [6.628, 7.547, 6.612], [4.337, 6.03, 9.843], [3.441, 0.828, 11.144], [4.136, 1.826, 10.06], [7.625, 7.913, 12.21], [4.367, 3.67, 6.329], [4.852, 8.634, 11.729], [9.85, 10.068, 11.153], [10.029, 5.399, 11.679], [8.482, 5.055, 11.322], [0.574, 7.864, 12.121], [2.022, 5.938, 6.161], [6.277, 7.185, 8.179], [7.791, 8.631, 10.777], [3.202, 4.806, 6.195], [3.911, 0.792, 6.864], [8.727, 9.536, 7.376], [6.473, 2.745, 9.689], [3.847, 7.892, 7.93], [10.249, 9.217, 12.504], [3.892, 2.138, 5.906], [4.679, 3.568, 7.918], [0.535, 7.675, 8.264], [0.061, 2.708, 6.455], [9.416, 0.286, 17.171], [7.195, 4.681, 5.957], [7.486, 8.92, 6.544], [1.434, 8.998, 8.508], [0.747, 5.16, 5.444], [3.88, 3.011, 14.155], [3.81, 9.864, 6.084], [0.076, 7.059, 9.689], [4.33, 10.156, 11.892], [7.592, 0.88, 11.102], [2.688, 1.617, 12.316], [7.202, 4.192, 7.495], [10.064, 4.243, 6.106], [7.641, 6.302, 11.966], [3.593, 5.97, 11.306], [5.148, 2.332, 8.847], [7.341, 6.294, 5.896], [0.371, 0.977, 8.711], [4.895, 3.617, 13.03], [2.275, 0.004, 10.381], [2.702, 7.331, 5.572], [9.688, 4.899, 7.557], [8.979, 2.593, 8.531], [5.714, 4.137, 5.479], [2.002, 5.87, 11.103], [4.118, 4.641, 12.042], [8.294, 5.034, 9.724], [9.943, 1.676, 7.579], [3.886, 7.369, 12.104], [5.21, 1.019, 7.86], [6.671, -0.674, 17.06], [9.652, -0.306, 24.527], [9.91, 5.92, 20.274], [9.663, 0.695, 20.511], [0.903, 2.087, 22.512], [2.655, 3.504, 22.993], [0.902, 0.842, 24.099], [7.908, 6.086, 24.102], [9.536, 4.245, 18.94], [6.154, 3.506, 22.992], [7.87, 1.758, 20.517], [4.552, 5.646, 18.761], [8.009, 6.998, 20.356], [2.32, 6.104, 17.698], [4.207, 6.908, 16.884], [0.778, 8.344, 18.716], [7.914, 7.336, 22.52], [9.226, 8.047, 16.432], [0.904, 4.615, 22.712], [9.655, 8.751, 23.005], [0.906, 7.336, 22.519], [0.932, 1.884, 20.39], [2.423, 8.144, 16.309], [9.658, 7.383, 24.482], [2.654, 7.385, 24.475], [7.904, 0.84, 24.097], [2.652, 2.137, 24.468], [7.432, 6.907, 14.655], [6.203, 4.439, 19.078], [9.653, 2.136, 24.473], [4.403, -0.634, 22.709], [9.721, 8.461, 20.874], [7.938, 8.459, 19.014], [6.034, 8.47, 20.821], [2.555, 5.971, 20.379], [4.442, 7.018, 20.377], [2.753, 4.434, 18.939], [4.406, 4.619, 22.704], [0.958, 3.469, 19.112], [6.151, 2.136, 24.463], [2.766, 3.232, 20.829], [2.652, 8.753, 23.002], [6.113, -0.809, 19.179], [2.659, 4.942, 24.521], [6.126, 3.227, 20.805], [7.906, -0.637, 22.713], [9.575, 3.2, 20.836], [2.669, 0.703, 20.684], [4.379, 8.28, 18.721], [2.653, -0.304, 24.524], [5.57, 1.595, 16.076], [0.902, -0.636, 22.714], [4.401, 2.092, 22.509], [6.153, 8.754, 23.001], [6.095, 0.644, 20.692], [6.155, 4.942, 24.52], [4.378, 0.359, 18.834], [7.91, 2.087, 22.511], [7.906, 4.616, 22.709], [9.61, -0.657, 18.975], [4.396, 1.822, 20.405], [4.402, 0.842, 24.093], [4.407, 6.089, 24.099], [9.654, 4.941, 24.525], [9.655, 3.502, 22.997], [9.631, 3.007, 17.19], [0.906, 6.088, 24.104], [4.377, 3.088, 18.764], [6.156, 7.384, 24.473], [2.656, 8.523, 20.799], [4.405, 7.341, 22.517], [6.151, -0.304, 24.522], [0.9, 7.192, 20.462], [6.181, 5.964, 20.619], [1.008, 0.423, 18.866], [7.746, 0.475, 18.912], [6.029, 4.409, 13.838], [7.128, 8.366, 15.838], [8.506, 4.369, 15.168], [2.797, 1.178, 15.733], [7.853, 2.947, 18.909], [6.654, 5.129, 15.519], [4.496, 5.201, 15.95], [-0.217, 5.53, 17.456], [5.129, 8.263, 15.59], [7.915, 5.502, 18.935], [-0.146, 4.156, 15.569], [1.749, 1.253, 14.007], [8.809, 8.617, 13.134], [6.393, 6.724, 17.024], [2.667, -0.693, 19.186], [4.106, 2.732, 16.258], [6.443, 3.767, 17.07], [8.104, 1.299, 15.15], [2.523, 3.596, 16.94], [7.956, 1.673, 16.907], [0.744, 7.193, 16.688], [6.162, 8.434, 12.702], [8.011, 3.544, 11.736], [0.757, 5.967, 15.095], [0.616, 2.764, 14.41]]}, "run_times": ["melt and quench of 2 cells with the learned potential PET-MAD, 64 runs (172 atoms): 4,223 to 6,069 s each on 4 vCPUs (AMD EPYC).", "r²SCAN relaxation, 127 runs (172 atoms): 439 to 5,403 s each on 16 vCPUs (AMD EPYC, Intel Xeon).", "HSE06 single point, 4 runs (172 atoms): 706 to 1,193 s each on 16 vCPUs (AMD EPYC, Intel Xeon)."]}